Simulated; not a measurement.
{"formula": "Sc2ZrAlO", "space_group": "P4/mmm", "property": "optical response and colour of a metal", "method": {"name": "r²SCAN", "program": "dft", "known_error": "In our tests on 21 metals, its reflectance near 633 nm missed the measured one by 4 percentage points in the median, but by 19 to 28 in copper, TiN and AuAl₂, and in an earlier test by 38 in VN."}, "notes": ["The spectrum is that of independent particles, without local fields or spin–orbit coupling. The free electrons' damping isn't calculated, but taken as 0.1 eV. The transitions between bands are smeared by 0.1 eV, and their lifetimes, which would smooth peaks and dips, are left out.", "A reflectance is a flat surface's at normal incidence, and the colour is that of its mirror reflection in daylight. They and ε are means over polarisations. The film is free-standing and has that mean ε, and the sunlight is AM1.5G. The sphere is far smaller than the wavelength, and a value for a range is a mean over photon energy.", "The lowest plasmon is taken as the first energy at which ε₁ rises through zero with an ε₂ under 2, or under 5 if that zero is sharp. The strongest peak of energy loss can lie far higher. Over 8 eV ε₁ often grazes zero, so the plasmon can be many eV wide, and another zero could have counted. Its energy hasn't been tested against measurement."], "structure": {"cell": {"a": 4.291, "c": 4.588}, "sites": [["Sc", "2e", 0, 0.5, 0.5], ["Zr", "1a", 0, 0, 0], ["Al", "1c", 0.5, 0.5, 0], ["O", "1b", 0, 0, 0.5]], "relaxed_in": "r²SCAN", "starting_structure": "a calculated one from the Alexandria database"}, "values": {"unscreened_plasma_energy_of_free_electrons_eV": 3.77, "polarisation_of_plasmon_and_onset": "none, as they are those of the mean ε", "lowest_plasmon_eV": 9.36, "interband_onset_eV": null, "reflectance_percent": {"450 nm": 53, "550 nm": 56, "633 nm": 58, "650 nm": 56}, "permittivity_at_633_nm": {"ε1": 4.2, "ε2": 30}, "interband_ε2": {"0.5 eV": 26, "0.75 eV": 22, "1 eV": 20, "1.25 eV": 18, "1.5 eV": 15, "2 eV": 28, "3 eV": 12, "5 eV": 5.5}, "colour_CIELAB": {"L*": 80, "a*": -1, "b*": 2, "C*": 3}, "sunlight_absorbed_by_an_opaque_piece_percent": 47, "daylight_through_a_10_nm_film_percent": 19, "width_of_hyperbolic_range_eV": 0.0, "absorption_of_a_small_sphere_in_water_um2_per_um3": {"400 to 700 nm": 15, "700 to 1350 nm": 5.6}, "mean_interband_ε2_from_800_to_2500_nm": 20}, "ground_state": {"method": "r²SCAN", "program": "dft", "energy_above_hull_meV_per_atom": 66, "magnetic_order": "none"}, "notes_on_the_results": {"notes": ["The mean ε₁ first rises through zero at 0.87 eV, but with an ε₂ of 23 that is too damped to count as a plasmon. The lowest zero that is sharp, or has little loss, is the plasmon at 9.36 eV.", "Up to 8 eV, the mean ε₂ of the transitions between bands has local peaks of 30 at 2.0 eV, 10 at 4.1 eV and 7.6 at 5.8 eV. It is already over 1 at 0.3 eV, the lowest energy that is looked at, so no onset is given. A clear window, in which it stays under 1 just above the plasmon, is looked for only where the plasmon lies under 5 eV.", "At 633 nm, depending on the polarisation, it reflects 59% across c and 56% along c, a contrast of 3 points.", "Between 0.5 and 5 eV, a small sphere of it in water absorbs with its most prominent peak at 4.92 eV, where its cross-section for each volume is 81 μm² per μm³ and ε is −1.7 + 5.7i for the polarisation that absorbs most. The sphere's plasmon needs ε₁ near −3.5 and a small ε₂.", "From 0.87 eV to 1.44 eV, ε₁ is negative for one polarisation and positive for another, and that is the widest of several such stretches. But to count as hyperbolic it has to be larger in size than ε₂ in both, and no such range is 0.05 eV wide. Within that stretch it comes nearest at 1.32 eV, where ε is 9.0 + 17i across c and −1.2 + 21i along c."]}, "run_times": {"this_property": ["r²SCAN single point with independent-particle optics (5 atoms, 686 k-points, 63 bands, k·p interpolation between the k-points): 41 s on 4 vCPUs (AMD EPYC)."]}}